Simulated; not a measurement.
{"formula": "Mg3Mn4O7", "space_group": "Immm", "property": "magnetic ordering temperature, exchange couplings and magnons", "method": {"name": "r²SCAN linear response, with a classical Monte Carlo", "program": "The DFT code and UppASD 6.0.2"}, "notes": ["The spins are turned slightly, with all the electrons free to relax, and the energy is mapped on E = −Σ J e·e over pairs of unit vectors, so a positive J favours parallel spins.", "The magnons are from linear spin-wave theory without anisotropy.", "The response leaves out the U with which the crystal was relaxed.", "The Curie–Weiss temperature is much rougher than an ordering temperature, and can have the wrong sign where couplings compete.", "A coupling's neighbours are the number of such pairs that an atom of its first site has, on average.", "With the same couplings, quantum spins S would have mean-field and Curie–Weiss temperatures (S + 1)/S times as large as these classical ones.", "An element's sites are numbered as they come in the structure.", "The remaining notes are on the crystal's structure and ground state.", "In our tests on oxides of divalent Mn or Ni, the gap in r²SCAN with a U was mostly too narrow, by up to 1.8 eV.", "r²SCAN+U can choose the wrong magnetic order, or give one to a crystal that really has none."], "caution": "Some of these results are doubtful; see the notes after them.", "values": {"neel_temperature_K": 177, "mean_field_temperature_K": 286, "curie_weiss_temperature_K": -521, "model_keeps_the_order": true, "magnon_bandwidth_meV": 41, "fastest_magnon_speed_km_per_s": 16, "slowest_magnon_speed_km_per_s": 5.4, "mean_spins_with_what_they_induce_μB": {"Mn1": 4.92, "Mn2": 4.91}, "chief_couplings": [{"pair": "Mn2–Mn2", "distance_Å": 3.06, "neighbours": 2, "spins": "opposed", "J_meV": -11.2}, {"pair": "Mn2–Mn2", "distance_Å": 3.09, "neighbours": 1, "spins": "parallel", "J_meV": -10.5}, {"pair": "Mn2–Mn2", "distance_Å": 4.35, "neighbours": 4, "spins": "opposed", "J_meV": -13.3}, {"pair": "Mn1–Mn1", "distance_Å": 3.06, "neighbours": 6, "spins": "67% opposed", "J_meV": -13.8}, {"pair": "Mn1–Mn1", "distance_Å": 4.36, "neighbours": 2, "spins": "opposed", "J_meV": -11.2}, {"pair": "Mn1–Mn2", "distance_Å": 3.11, "neighbours": 1, "spins": "parallel", "J_meV": -9.5}, {"pair": "Mn1–Mn2", "distance_Å": 4.36, "neighbours": 2, "spins": "opposed", "J_meV": -13.2}]}, "structure": {"cell": {"a": 3.059, "b": 4.356, "c": 21.646}, "sites": [["Mg", "2a", 0, 0, 0], ["Mg", "4i", 0, 0, 0.1412], ["Mn", "4i", 0, 0, 0.2851], ["Mn", "4i", 0, 0, 0.4286], ["O", "2d", 0.5, 0, 0.5], ["O", "4j", 0.5, 0, 0.0703], ["O", "4j", 0.5, 0, 0.2085], ["O", "4j", 0.5, 0, 0.3565]], "relaxed_in": "r²SCAN+U (U = 1.7 eV on Mn)", "starting_structure": "a calculated one from the Materials Project"}, "ground_state": {"method": "r²SCAN+U", "program": "dft", "energy_above_hull_meV_per_atom": 27, "magnetic_order": "antiferromagnetic"}, "notes_on_the_results": {"notes": ["In this calculation it is an insulator.", "All of one atom's couplings add up to: Mn1 +65.4, Mn2 +80.2 meV. In such a sum each counts as positive where it favours this order. The model fades them out between 7 and 14 Å, and each sum is of the faded ones, though the chief couplings are given whole. In the model, parallel spins lie 103 meV per spin above this order, with the structure held.", "This order isn't quite stable in the model, but cooling it in UppASD finds nothing that is lower by a thousandth of its energy.", "In one direction its order has next to no stiffness, since its layers or chains are hardly coupled or since couplings cancel, and a lone layer or chain of such spins never quite orders. So the Monte Carlo's figure is only an estimate: the temperature at which the order spreads across the finite sample that was simulated, or across one of its layers. Whether and where the real crystal orders would depend on its anisotropy and on quantum fluctuations, which are left out. Couplings that oppose this order cancel 31% of those that favour it. The Monte Carlo's figure is sensitive to errors in that share.", "The response is on a k-mesh of 80 points, with a smearing of 0.05 eV.", "For Cr, Mn, Fe and Ni, r²SCAN's couplings are usually too strong (judging by Alaei et al., arXiv:2504.15764). Classical spins order too low, which partly hides that in the temperature."]}, "run_times": {"this_property": ["r²SCAN single point (28 atoms, 60 k-points, spin-polarised, light settings): 13 s on 16 vCPUs (AMD EPYC).", "r²SCAN single point with exchange couplings (28 atoms, 80 k-points, spin-polarised): 5.6 min on 16 vCPUs (Intel Xeon).", "UppASD, classical Heisenberg Monte Carlo temperature scan with the model's ground state and spin waves (8 spins and 1,274 couplings per cell, supercells of some thousands of spins): 4.9 min on 2 vCPUs (Intel Xeon).", "Together these used 1.7 vCPU-hours."]}}